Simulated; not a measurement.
{"formula": "PbNi3(P2O7)2", "space_group": "P2_1/c", "property": "band gap and magnetic moments under pressure", "method": {"name": "r²SCAN+U (U = 2.4 eV on Ni), from cells of slightly less and more volume with the shape and atoms relaxed, at 0 K", "program": "dft", "known_error": "In our tests of r²SCAN on nine mostly stiff crystals without moments, the gap's dE/d ln V was on average 1.0 eV from the measured one and its dE/dP 7 meV per GPa, though a soft crystal's error per GPa can be many times that, and those tests say nothing of a magnet's slopes."}, "notes": ["The slopes leave out spin–orbit coupling, which can change them.", "The remaining notes are on the crystal's structure and ground state.", "In our tests on oxides of divalent Mn or Ni, the gap in r²SCAN with a U was mostly too narrow, by up to 1.8 eV.", "r²SCAN+U can choose the wrong magnetic order, or give one to a crystal that really has none."], "caution": "Some of these results are doubtful; see the notes after them.", "structure": {"cell": {"a": 7.443, "b": 7.697, "c": 9.482, "beta": 112.26}, "sites": [["Pb", "2a", 0, 0, 0], ["Ni", "2b", 0.5, 0, 0], ["Ni", "4e", 0.3169, 0.1257, 0.4744], ["P", "4e", 0.1038, 0.0582, 0.7001], ["P", "4e", 0.3892, 0.7032, 0.1942], ["O", "4e", 0.1011, 0.5227, 0.8101], ["O", "4e", 0.1269, 0.1776, 0.5814], ["O", "4e", 0.1815, 0.6297, 0.178], ["O", "4e", 0.2333, 0.1187, 0.8631], ["O", "4e", 0.3478, 0.624, 0.6121], ["O", "4e", 0.4736, 0.5745, 0.1135], ["O", "4e", 0.5016, 0.2101, 0.1338]], "relaxed_in": "r²SCAN+U (U = 2.4 eV on Ni)", "starting_structure": "a calculated one from the Materials Project"}, "values": {"gap_slope_with_pressure_meV_per_GPa": null, "gap_slope_with_log_volume_eV": null, "least_direct_gap_slope_with_log_volume_eV": null, "log_moment_slope_with_log_volume": 0.0, "hydrostatic_bulk_modulus_GPa": 105}, "ground_state": {"method": "r²SCAN+U", "program": "dft", "energy_above_hull_meV_per_atom": 0, "band_gap_eV": 4.22, "band_gap_with_spin_orbit_eV": 4.16, "magnetic_order": "antiferromagnetic"}, "notes_on_the_results": {"notes": ["With 2% less and more volume (steps of 0.02 in ln V), and the shape and atoms relaxed, in the same magnetic order, the pressure changes by +2.22 and −1.99 GPa, which is a bulk modulus of 105 GPa. Each 1% of volume changes a by 0.36%, b by 0.43% and c by 0.25%, and the angles too.", "The r²SCAN+U gap changes by +31 meV when squeezed and by −51 meV when stretched. Those make no single slope. The squeezed side alone gives a dE/d ln V of −1.54 eV and the stretched side −2.54, and neither counts as a result.", "The least direct gap changes by +47 meV when squeezed and by −63 meV when stretched. Those make no single slope. The squeezed side alone gives a dE/d ln V of −2.35 eV and the stretched side −3.16, and neither counts as a result.", "The integral of the spin density's size, which is 0.28 μB per atom, changes by +0.01% when squeezed and by −0.01% when stretched, so d ln m/d ln V is 0.00."]}, "run_times": {"this_property": ["r²SCAN+U relaxation in a fixed cell, 7 runs (44 atoms, 80 k-points, spin-polarised): from 2.4 min (5 steps) to 8.4 min (6 steps) on 16 vCPUs, summing to 33 min.", "r²SCAN+U single point with band energies, 3 runs (44 atoms, 80 k-points, bands at 41 k-points, spin-polarised): 2.2 to 3.7 min each on 16 vCPUs (Intel Xeon), summing to 8.3 min.", "Together these used 11 vCPU-hours."]}}